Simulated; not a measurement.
{"formula": "CdGeP2", "space_group": "I-42d", "property": "the electronic and static permittivities, Born charges and optical vibrations at Γ", "method": {"name": "the dielectric response, starting from the crystal as relaxed in revPBE", "program": "our DFT code", "run_in": "revPBE", "as_run": ["Our DFT code calculated the response to a field and the vibrations at Γ by perturbation theory in revPBE, for the relaxed crystal."], "by_quantity": ["birefringence: revPBE, of the electrons alone, at long wavelengths; in size", "refractive index: revPBE, of the electrons alone, at long wavelengths"], "in_general": "Perturbation theory gives the electronic permittivity and, except in most magnets, the Born charges. Where it can't take the ground state's functional, another stands in. Harmonic vibrations give the ions' part. Against measurements, r²SCAN's electronic permittivity was typically 5% off (HSE06's 2%), at worst 31% high or 66% low, and the top frequency 3%. Across 120 crystals, r²SCAN's static permittivity was typically 4% off below 20, and 21% above. Our DFT code gives the electrons' response and force constants. A repeat uses VASP. Our own scripts take slopes where runs give only forces or Berry phases, impose symmetry and sum rules, find the modes, and apply Gonze and Lee's formulas.", "caveats": ["In our tests r²SCAN's ε∞ was 7% above measurement in GaAs, but 29% in Cu₂O, whose band edge has d states."]}, "notes": ["Our DFT code calculated the response to a field and the vibrations at Γ by perturbation theory in revPBE, for the relaxed crystal."], "caution": "Some of these results are doubtful; see the notes after them.", "values": {"electronic_permittivity": 12.91, "static_permittivity": 15.7, "refractive_index": 3.592, "birefringence": 0.081, "lowest_optical_vibration_at_Γ_in_cm⁻¹": 62, "highest_vibration_at_Γ_without_the_longitudinal_shift_in_cm⁻¹": 354, "highest_vibration_at_Γ_with_the_longitudinal_shift_in_cm⁻¹": 363}, "structure": {"cell": {"a": 5.849, "c": 11.039}, "sites": [["Cd", "4a", 0, 0, 0], ["Ge", "4b", 0, 0, 0.5], ["P", "8d", 0.2826, 0.25, 0.125]], "relaxed_in": "revPBE", "starting_structure": "a measured one from the Crystallography Open Database"}, "notes_on_the_results": {"notes": ["Electronic permittivity ε∞, with the ions held: 12.71 in the plane of a and b and 13.29 along c, with a mean of 12.91. Well below the gap and above the vibrations, the mean gives a refractive index of 3.592, and the birefringence is 0.081, with the higher index for a field along c. In revPBE, whose gaps are usually too narrow, the least direct gap is only 0.58 eV, so the index and the figures that follow from it may be too large. In our tests r²SCAN's ε∞ was 7% above measurement in GaAs, but 29% in Cu₂O, whose band edge has d states.", "Born charges in e, as means over directions: Cd +2.14 (principal values +1.84, +2.29 and +2.29), Ge +2.30, P −2.22 (principal values −2.40, −2.21 and −2.04).", "Static permittivity, with the ions free and the cell held: 15.7 in the plane of a and b and 15.9 along c, with a mean of 15.7. Of the 2.84 that the ions add to the mean, 0.73 comes from the vibration at 322 cm⁻¹ (kinetic energy 70% P and 28% Ge), 0.63 from that at 270 cm⁻¹ (82% P) and 0.41 from that at 342 cm⁻¹ (77% P and 23% Ge). The lowest vibration that adds 0.1 or more is at 112 cm⁻¹ (52% Ge, 33% Cd and 16% P), and adds 0.23. The polar vibrations' mean frequency, weighted by what each adds and taken over inverse squares, is 229 cm⁻¹. That leaves out those under 112 cm⁻¹, which together add only 0.08.", "Optical vibrations at Γ, without the longitudinal shift, in cm⁻¹: 62* (×2), 80, 82*, 112* (×2), 168* (×2), 209, 264* (×2), 270*, 277, 290, 320, 322* (×2), 338, 342* (×2), 354*. Those marked * are infrared-active. The lowest one's kinetic energy is 80% Cd and 13% P, and the highest one's 81% P and 19% Ge. With the field that a long polar wave brings, the highest frequency in any direction is 363 cm⁻¹."], "on_the_method": {"caveats": ["In revPBE, whose gaps are usually too narrow, the least direct gap is only 0.58 eV, so the index and the figures that follow from it may be too large."]}}, "run_times": {"this_calculation": ["Our DFT code, revPBE DFPT Γ-point phonons, permittivity and Born charges with their ground state (8 atoms, 200 k-points, 5,280-point non-uniform k-mesh for the field's response in a reduced basis): 18 min on 32 vCPUs (Intel Xeon)."]}}